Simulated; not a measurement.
{"formula": "Rb2CaPbF6", "space_group": "Fm-3m", "property": "refractive index and optical absorption", "method": {"name": "r²SCAN with spin–orbit coupling, by independent particles, with the shift that would give HSE06's gap without the coupling, and without excitons, local fields or phonons", "program": "dft", "known_error": "In our tests it missed 15 measured gaps of compounds of Tl, Pb or Bi by 0.4 eV on average, mostly too low, and eight refractive indices were 4% too high."}, "notes": ["Each transition is smeared by 0.1 eV, which limits how well an onset is placed.", "In our tests on five halides of Tl or Pb, HSE06's gap with the coupling was 0.4 to 1.0 eV narrower than the measured one.", "The remaining notes are on the crystal's structure and ground state.", "Without spin–orbit coupling, the gap in r²SCAN of a halide of Tl or Pb is typically about 10% too narrow.", "With spin–orbit coupling a gap in r²SCAN is usually too narrow, so it needn't be nearer the real one than the gap without."], "values": {"refractive_index_at_long_wavelengths": 1.54, "electronic_permittivity": 2.37, "refractive_index_at_589_nm": 1.56, "abbe_number": 42, "onset_of_direct_absorption_at_1_per_μm_eV": 5.73, "onset_above_band_gap_eV": 0.0, "onset_of_direct_absorption_at_10_per_μm_eV": 5.77, "direct_absorption_at_589_nm_per_μm": 0, "efficiency_of_an_ideal_solar_cell_0.5_μm_thick_by_direct_absorption_percent": 0.0}, "structure": {"cell": {"a": 9.245}, "sites": [["Rb", "8c", 0.25, 0.25, 0.25], ["Ca", "4a", 0, 0, 0], ["Pb", "4b", 0.5, 0.5, 0.5], ["F", "24e", 0.2401, 0, 0]], "relaxed_in": "r²SCAN", "starting_structure": "a calculated one from the Alexandria database"}, "ground_state": {"method": "r²SCAN", "program": "dft", "energy_above_hull_meV_per_atom": 37, "magnetic_order": "none"}, "notes_on_the_results": {"notes": ["Every transition is moved up by 0.83 eV, which without the coupling would make the least direct gap 6.32 eV, as in HSE06. The coupling narrows r²SCAN's least direct gap by 0.59 eV, to 4.90 eV, which the shift makes 5.73 eV. It narrows r²SCAN's band gap by 0.53 eV, and the same change turns the 6.26 eV in HSE06 into 5.73 eV.", "Up to 13 eV, the mean ε₂, smoothed by 0.1 eV, has 6 peaks, of which the lowest in energy and the most prominent are 2.5 at 6.0 eV, 1.8 at 7.5 eV, 1.8 at 9.7 eV and 2.6 at 11.8 eV.", "Without the coupling, by the same functional and shift, absorption would reach 1 per μm at 6.32 eV, which is 0.06 eV above its band gap of 6.26 eV; the index at 589 nm would be 1.55; the Abbe number would be 47.6; a film's efficiency would be 0.0%."]}, "run_times": {"this_property": ["r²SCAN single point (10 atoms, 4×4×4 k-mesh): 7 s on 4 vCPUs (Intel Xeon).", "HSE06 single point with band energies (10 atoms, 3×3×3 k-mesh, bands at 4 k-points): 17 s on 16 vCPUs (Intel Xeon).", "r²SCAN+SOC single point with band energies (10 atoms, 4×4×4 k-mesh, with a search for the band edges over many further k-points): 10 s on 16 vCPUs (Intel Xeon).", "r²SCAN+SOC single point with independent-particle optics (10 atoms, 5×5×5 k-mesh, 30×30×30 k-mesh for the optics, 172 bands): 13 min on 16 vCPUs (Intel Xeon).", "r²SCAN single point with independent-particle optics (10 atoms, 5×5×5 k-mesh, 30×30×30 k-mesh for the optics, 86 bands): 99 s on 16 vCPUs (Intel Xeon).", "r²SCAN single point with independent-particle optics (10 atoms, 5×5×5 k-mesh, 86 bands, k·p interpolation between the k-points): 39 s on 4 vCPUs (Intel Xeon).", "Together these used 4.1 vCPU-hours."]}}